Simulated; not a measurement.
{"formula": "Ca4Mg3Ag", "space_group": "P4/mmm", "property": "relaxed structure and formation energy", "method": {"name": "r²SCAN", "program": "our DFT code", "known_error": "On alloys and other crystals with few anions or none in our tests, it missed measured formation enthalpies by 0.05 eV per atom and volumes by 1.5% on average. Its competing phases and elements may have used any of our builds. Put on one zero, their energies agreed within 0.13 meV per atom in nine of ten, but about one magnetic run in fifty ended in another state."}, "notes": ["A learned potential took the relaxation's first steps, and DFT finished it. No distortion of lower symmetry was looked for, except any that an order of spins or orbitals brings, so the crystal may be unstable against one.", "The hull is built from a list of measured and predicted phases of these elements, in the same method. Most of those were relaxed by a learned potential and then loosely by DFT, which in a few left the potential's cell as it was.", "In our tests the cohesive energies of 22 transition metals missed by 0.4 eV per atom on average, and a compound carries its elements' errors in proportion.", "The states at the Fermi level are averaged over about 0.1 eV.", "A label such as Ca1 counts that element's sites, in the structure's order.", "The formation energy is relative to fcc Ca, hcp Mg and fcc Ag.", "Our list of phases has no other structure of this formula, so none was compared."], "values": {"formation_energy_eV_per_atom": -0.121, "energy_above_hull_meV_per_atom": 42, "cohesive_energy_eV_per_atom": 2.16, "band_gap_eV": 0.0, "states_at_fermi_level_per_eV_per_atom": 0.79, "unenhanced_sommerfeld_coefficient_mJ_per_K2_per_mol_of_atoms": 1.86, "density_g_per_cm3": 2.39, "volume_Å3_per_atom": 29.59, "magnetic_order": "none", "dimensions_of_bonding": 3, "is_polar": false, "nearest_neighbours_Å": {"Ca–Ag": 3.25, "Ca–Mg": 3.41}, "neighbours": {"Ca1": "8 Mg at 3.41 Å and 4 Ca at 3.87 Å", "Ca2": "4 Ag at 3.25 Å, 4 Mg at 3.44 Å and 5 Ca (1 at 3.50 and 4 at 3.87 Å)", "Mg1": "8 Ca at 3.41 Å", "Mg2": "8 Ca (4 at 3.41 and 4 at 3.44 Å)", "Ag": "8 Ca at 3.25 Å [cube]"}, "shortest_distances_of_other_pairs_Å": {"Mg–Ag": 3.83, "Mg–Mg": 3.87, "Ag–Ag": 3.87}, "lowest_mixture_of_other_formulas": [{"formula": "CaMg2", "space_group": "P6_3/mmc", "share_of_atoms": 0.477, "formation_energy_eV_per_atom": -0.131, "structure_is_from": "the Materials Project"}, {"formula": "Ca4MgAg", "space_group": "F-43m", "share_of_atoms": 0.341, "formation_energy_eV_per_atom": -0.155, "structure_is_by_analogy": true}, {"formula": "Ca5Ag3", "space_group": "I4/mcm", "share_of_atoms": 0.182, "formation_energy_eV_per_atom": -0.257, "structure_is_from": "the Materials Project"}], "energy_above_that_mixture_meV_per_atom": 42}, "structure": {"cell": {"a": 3.874, "c": 15.772}, "sites": [["Ca", "2g", 0, 0, 0.1291], ["Ca", "2g", 0, 0, 0.389], ["Mg", "1c", 0.5, 0.5, 0], ["Mg", "2h", 0.5, 0.5, 0.2574], ["Ag", "1d", 0.5, 0.5, 0.5]], "relaxed_in": "r²SCAN", "before_relaxation": {"source": "a calculated one from the Alexandria database", "space_group": "P4/mmm", "cell": {"a": 3.797, "c": 16.428}, "sites": [["Ca", "2g", 0, 0, 0.129], ["Ca", "2g", 0, 0, 0.3893], ["Mg", "1c", 0.5, 0.5, 0], ["Mg", "2h", 0.5, 0.5, 0.2576], ["Ag", "1d", 0.5, 0.5, 0.5]]}}, "repeats": [{"of": "relaxation and ground state", "report": ["VASP relaxed Ca₄Mg₃Ag again in r²SCAN, from our DFT code's structure but with its own starting spins, with VASP's own PAW files and energies of the elements. Our DFT code's values are in brackets.", "It has space group P4/mmm, with a = 3.855 Å (3.874 Å), c = 15.865 Å (15.772 Å), and no atom shifted by more than 0.017 Å within the cell.", "Formation energy: −0.120 eV per atom (−0.121).", "Volume: 29.47 Å³ per atom (29.59).", "Gap: 0.00 eV (0.00)."], "run_times": {"this_calculation": ["The learned potential PET-OMat, finite-difference Hessian to precondition DFT's relaxation, 2 runs (8 atoms): 7 to 11 s each on 4 vCPUs (AMD EPYC)."]}}], "notes_on_the_results": {"notes": ["The relaxed crystal is itself among the listed phases, one from Alexandria.", "No lower state came from starting with parallel or opposed spins."]}, "run_times": {"relaxation_and_ground_state": ["The learned potential PET-MAD, first guess at the structure, which DFT may not use (8 atoms): 13 s on 4 vCPUs (AMD EPYC).", "Our DFT code, r²SCAN single point, 9 runs (8 atoms): from 8 s (243 k-points, light settings) to 25 s (243 k-points, spin-polarised, light settings) on 4 vCPUs (AMD EPYC), summing to 2.5 min.", "Our DFT code, r²SCAN single point, 2 runs (16 atoms, 100 k-points, spin-polarised, light settings): 10 to 14 s each on 16 vCPUs (AMD EPYC).", "Our DFT code, r²SCAN relaxation (8 atoms, 196 k-points, 5 steps): 25 s on 4 vCPUs (AMD EPYC).", "Our DFT code, r²SCAN single point with band energies (8 atoms, 196 k-points, bands at 111 k-points): 7 s on 16 vCPUs (AMD EPYC).", "Together these used 21 vCPU-minutes."]}}